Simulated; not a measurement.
{"formula": "Nd2Fe12P7", "space_group": "P-6", "property": "altermagnetism and spin splitting", "method": {"name": "r²SCAN", "program": "our DFT code", "known_error": "Its classing of a given order agreed with a second analysis for all 137 antiferromagnets in our tests, so it is as sure as the calculated order and structure."}, "notes": ["The class leaves out the moments of the 4f electrons that are held in the core, and so holds only while those have no order of their own.", "The remaining notes are on the crystal's structure and ground state.", "Nd is calculated as trivalent, with its 4f electrons held in the core, so their moment and levels are left out. Its PAW file is pslibrary's, regenerated with an added f projector that was set by agreement with VASP.", "r²SCAN puts the magnetic metals Cr, Fe and Co too low in energy beside many of their compounds, so one that has been made can seem unstable, most of all where that element is among its competing phases.", "r²SCAN can give a metal moments that are too large, or that the real one lacks, and can choose the wrong order."], "caution": "The crystal's structure or ground state is in some doubt; see the notes after the results.", "values": {"is_altermagnet_without_4f_moments": false, "largest_spin_moment_within_a_sphere_without_4f_moments_μB": 2.88}, "structure": {"cell": {"a": 9.393, "c": 3.624}, "sites": [["Nd", "1a", 0, 0, 0], ["Nd", "1d", "1/3", "2/3", 0.5], ["Fe", "3j", 0.0919, 0.3791, 0], ["Fe", "3j", 0.3982, 0.2207, 0], ["Fe", "3k", 0.0618, 0.7703, 0.5], ["Fe", "3k", 0.548, 0.1163, 0.5], ["P", "1e", "2/3", "1/3", 0], ["P", "3j", 0.071, 0.621, 0], ["P", "3k", 0.2671, 0.059, 0.5]], "relaxed_in": "r²SCAN", "starting_structure": "a measured one from the Crystallography Open Database"}, "ground_state": {"method": "r²SCAN", "program": "our DFT code", "energy_above_hull_meV_per_atom": 69, "magnetic_order_without_4f_moments": "antiferromagnetic", "kind_of_order_is_decided_in_this_method": false}, "notes_on_the_results": {"notes": ["In the calculated order, spins are opposed in 1/3 of the Fe1–Fe2 pairs at 2.58 Å and in none of the Fe1–Fe3 pairs at 2.59 Å. An element's sites are numbered as they come in the structure. The real crystal's pattern can be another.", "It isn't an altermagnet, since a translation takes one spin's atoms to the other's, which makes the two spins' bands the same at every k-point. None of the orders that were searched is one.", "The remaining notes are on the crystal's structure and ground state.", "An atom of Fe has a shortest bond of 2.46 Å, against 2.31 in the starting structure. So it may have ended in a higher spin state than the real crystal's, and then the structure, moments and gap aren't the real one's.", "The magnetic order is undecided, since the lowest states are too close to rank with confidence.", "A non-collinear magnetic order, of which none was calculated, is likely to be lower.", "In its magnetic order, a distortion strains the crystal by up to 0.4% and shifts atoms by up to 0.09 Å, which is averaged out in the structure that is given."]}}